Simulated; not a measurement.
{"formula": "V8Ga2Al", "space_group": "C2/m", "property": "relaxed structure and formation energy", "method": {"name": "r²SCAN", "program": "dft", "known_error": "On magnetic metals in our tests, it missed measured formation enthalpies by 0.08 eV per atom and volumes by 2% on average. Its competing phases and elements may have used any of our builds. Put on one zero, their energies agreed within 0.13 meV per atom in nine of ten, but about one magnetic run in fifty ended in another state."}, "notes": ["A learned potential took the relaxation's first steps, and DFT finished it. No distortion of lower symmetry was looked for, except any that an order of spins or orbitals brings, so the crystal may be unstable against one.", "The hull is built from a list of measured and predicted phases of these elements, in the same method. Most of those were relaxed by a learned potential and then loosely by DFT, which in a few left the potential's cell as it was.", "In our tests the cohesive energies of 22 transition metals missed by 0.4 eV per atom on average, and a compound carries its elements' errors in proportion.", "The states at the Fermi level are averaged over about 0.1 eV.", "A label such as V1 counts that element's sites, in the structure's order.", "The formation energy is relative to bcc V, α-Ga and fcc Al.", "Our list of phases has no other structure of this formula, so none was compared.", "r²SCAN can give a metal moments that are too large, or that the real one lacks, and can choose the wrong order."], "structure": {"cell": {"a": 12.581, "b": 4.266, "c": 6.546, "beta": 119.4}, "sites": [["V", "4i", 0.0927, 0, 0.4525], ["V", "4i", 0.1792, 0, 0.8916], ["V", "4i", 0.3581, 0, 0.8139], ["V", "4i", 0.4641, 0, 0.2659], ["Ga", "4i", 0.2832, 0, 0.35], ["Al", "2a", 0, 0, 0]], "relaxed_in": "r²SCAN", "before_relaxation": {"source": "a calculated one from the Alexandria database", "space_group": "C2/m", "cell": {"a": 12.511, "b": 4.278, "c": 6.517, "beta": 119}, "sites": [["V", "4i", 0.0905, 0, 0.453], ["V", "4i", 0.1799, 0, 0.8878], ["V", "4i", 0.3575, 0, 0.8127], ["V", "4i", 0.4647, 0, 0.2625], ["Ga", "4i", 0.2829, 0, 0.3496], ["Al", "2a", 0, 0, 0]]}}, "values": {"formation_energy_eV_per_atom": -0.217, "energy_above_hull_meV_per_atom": 63, "cohesive_energy_eV_per_atom": 4.46, "band_gap_eV": 0.0, "states_at_fermi_level_per_eV_per_atom": 0.53, "unenhanced_sommerfeld_coefficient_mJ_per_K2_per_mol_of_atoms": 1.25, "density_g_per_cm3": 6.23, "volume_Å3_per_atom": 13.91, "magnetic_order": "antiferromagnetic", "kind_of_order_is_decided_in_this_method": true, "net_moment_μB_per_formula_unit": 0.0, "dimensions_of_bonding": 3, "is_polar": false, "nearest_neighbours_Å": {"V–V": 2.52, "V–Ga": 2.58, "V–Al": 2.6}, "neighbours": {"V1": "10 V at 2.52 to 3.12 Å, 3 Ga (2 at 2.58 and 1 at 2.79 Å) and 1 Al at 2.60 Å", "V2": "10 V (6 at 2.52 to 2.69 and 4 at 3.03 to 3.20 Å), 3 Ga (1 at 2.62 and 2 at 2.83 Å) and 1 Al at 2.67 Å", "V3": "9 V (3 at 2.53 to 2.58 and 6 at 3.00 to 3.18 Å), 3 Ga (2 at 2.64 and 1 at 2.70 Å) and 2 Al at 2.66 Å", "V4": "10 V (7 at 2.53 to 2.74 and 3 at 3.12 to 3.20 Å), 2 Ga at 2.59 and 2.93 Å and 2 Al at 2.93 Å", "Ga": "11 V at 2.58 to 2.93 Å", "Al": "12 V at 2.60 to 2.93 Å"}, "shortest_distances_of_other_pairs_Å": {"Ga–Al": 3.15, "Ga–Ga": 3.27}, "lowest_mixture_of_other_formulas": [{"formula": "V3Ga", "space_group": "Fm-3m", "share_of_atoms": 0.727, "formation_energy_eV_per_atom": -0.278, "structure_is_from": "our own calculations"}, {"formula": "V3Al", "space_group": "Fm-3m", "share_of_atoms": 0.182, "formation_energy_eV_per_atom": -0.278, "structure_is_from": "our own calculations"}, {"formula": "VAl", "space_group": "Cmmm", "share_of_atoms": 0.091, "formation_energy_eV_per_atom": -0.31, "structure_is_from": "the Materials Project"}], "energy_above_that_mixture_meV_per_atom": 63}, "run_times": {"relaxation_and_ground_state": ["The learned potential PET-OMat, first guess at the structure, which DFT may not use (11 atoms): 9 s on 4 vCPUs (AMD EPYC).", "r²SCAN single point, 3 runs (11 atoms): from 14 s (240 k-points, light settings) to 29 s (72 k-points, spin-polarised) on 4 vCPUs (AMD EPYC), summing to 70 s.", "r²SCAN single point, 57 runs (spin-polarised): from 11 s to 68 s (both of those: 11 atoms, 240 k-points, light settings) on 16 vCPUs (AMD EPYC), summing to 26 min.", "r²SCAN relaxation, 5 runs (spin-polarised): from 28 s (11 atoms, 270 k-points, 5 steps) to 67 s (22 atoms, 135 k-points, 7 steps) on 16 vCPUs (AMD EPYC), summing to 3.5 min.", "r²SCAN single point with band energies (22 atoms, 324 k-points, bands at 216 k-points, spin-polarised): 1.8 min on 16 vCPUs (AMD EPYC).", "Together these used 8.4 vCPU-hours."]}}